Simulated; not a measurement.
{"formula": "Mo3FeB3", "space_group": "Cmcm", "property": "magnetocrystalline anisotropy and orbital moments", "method": {"name": "r²SCAN with spin–orbit coupling, in the projected form, by second variation, summed by tetrahedra, without the spins' canting", "program": "dft", "known_error": "On 20 ferromagnetic metals in our tests, given their measured structures and orders, it had the measured easy direction for 16 and the anisotropy constant within a factor of two for 10, but another order can reverse its sign. r²SCAN has no unique form for spins that can tilt. On 60 random magnets with small cells, in the DFT code but with smearing, older PAW data and coarser k-meshes, the spin–orbit part in its multicollinear form, which we trust less, differed from the projected form's by a median of 21%, and had the other sign for 6."}, "notes": ["The anisotropy field is 2K/M, the magnetic hardness is √(K/μ₀M²), and the bound on the energy product is for a coercivity as large as that field.", "The anisotropy is for 0 K, and includes the dipolar energy. We haven't tested the orbital moments against measurements.", "An element's sites are numbered as they come in the structure.", "The remaining notes are on the crystal's structure and ground state.", "r²SCAN puts the magnetic metals Cr, Fe and Co too low in energy beside many of their compounds, so one that has been made can seem unstable, most of all where that element is among its competing phases.", "r²SCAN can give a metal moments that are too large, or that the real one lacks, and can choose the wrong order."], "values": {"anisotropy_constant_MJ_per_m3": 0.89, "anisotropy_energy_meV_per_magnetic_atom": 0.4, "easy_axis": "a", "hard_axis": "c", "direction_is_clear_of_the_k_point_error": true, "anisotropy_field_T": 8.3, "magnetic_hardness_parameter": 3.93, "bound_on_the_energy_product_kJ_per_m3": 14, "spin_magnetisation_T": 0.27, "orbital_moments_μB": {"spins along a": {"Mo1": 0.002, "Mo2": -0.008, "Fe": 0.06}, "spins along b": {"Mo1": 0.0, "Mo2": -0.001, "Fe": 0.044}}}, "structure": {"cell": {"a": 3.13, "b": 8.494, "c": 10.877}, "sites": [["Mo", "4c", 0, 0.003, 0.25], ["Mo", "8f", 0, 0.2915, 0.1083], ["Fe", "4a", 0, 0, 0], ["B", "4c", 0, 0.7099, 0.25], ["B", "8f", 0, 0.4083, 0.6064]], "relaxed_in": "r²SCAN", "starting_structure": "a calculated one, made by putting other elements into a structure from the Materials Project or the Crystallography Open Database and relaxing it with the learned potential PET-OMat"}, "ground_state": {"method": "r²SCAN", "program": "dft", "energy_above_hull_meV_per_atom": 29, "magnetic_order": "ferromagnetic"}, "notes_on_the_results": {"notes": ["Spin–orbit coupling is added to the collinear state by second variation. In r²SCAN the spin moments within atomic spheres are Mo1 −0.10, Fe 1.75 μB.", "The easiest direction is a. Spins along b cost 0.400 meV per magnetic atom more, and along c, the hardest, 0.417. The barrier between the first two is K = 0.89 MJ/m³, to within about 0.04 from the k-points and how they are summed.", "In meV per magnetic atom, the energy along b less that along a is made of +0.382 from spin–orbit coupling in second variation with smearing, +0.009 from removing the smearing and +0.009 from the dipolar fields between the atoms (without a sample's shape). Half the change in each element's spin–orbit energy is Mo +0.425, Fe −0.056, B +0.000. That splits what two elements cause together equally between them, and would add up to the first part if second order were exact.", "Orbital moments are means over a site's atoms, projected on orthogonalised (Löwdin) atomic orbitals, in second variation, and positive where parallel to the atom's spin.", "The dipolar part is summed over the spin density of the run without spin–orbit coupling. It leaves out each atom's field on itself, taking an atom to be all the points that lie nearest to it.", "In its projected form, r²SCAN sees the spin density only along the direction that is being tested, so a tilt of the spins away from that direction has no exchange field. Symmetry lets the spins cant when they lie along some of these directions. The projected form leaves out the energy of that canting, which can exceed the whole anisotropy, and reverse its sign.", "The finest k-mesh has 2,592 points. The directions' energies are summed on it by tetrahedra, which have no smearing but converge more slowly with the k-mesh. The density, the spin and orbital moments and the elements' shares have a Gaussian smearing of 0.1 eV. The PAW data and the cutoff, of 561 eV, are the defaults of the DFT code."]}, "run_times": {"this_property": ["r²SCAN single point (14 atoms, 324 k-points, spin-polarised): 76 s on 4 vCPUs (Intel Xeon).", "NumPy and SciPy, dipolar sum over the spin density: 16 s on 4 vCPUs (Intel Xeon).", "r²SCAN single point with force-theorem magnetic anisotropy, continued from the converged state (14 atoms, 324 k-points, 2,592-point k-mesh for the non-self-consistent bands, spin-polarised): 12 min on 4 vCPUs (Intel Xeon).", "Together these used 54 vCPU-minutes."]}}